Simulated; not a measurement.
{"film": "amorphous In–Zn oxide (In:Zn = 2:1)", "defect": "one or two trapped holes", "series": "Trapped holes in amorphous In–Zn oxide (In:Zn = 2:1), from site to site", "method": "Plane-wave PAW DFT in our DFT code, at the one k-point (¼, ¼, ¼) and at the film's own fixed lattice. r²SCAN found the structures, with the middle of a smooth cutoff at 330 eV in the searches and then at 540 eV. HSE06, DD-PBE0 and HISS are single points at those structures, at 510 eV. DD-PBE0 has 1/ε∞ = 0.246 of exact exchange, by the film's calculated ε∞, and HISS is a double range-separated hybrid. An even number of electrons was relaxed without spin, and then tested for a lower magnetic state in r²SCAN, but not in the hybrids. \"HSE06, relaxed\" is no single point, but has each structure converged again in HSE06. At each charge DFT relaxed starting structures about the site. Where a first round of those gave a form of the wanted sort, with an even number of electrons, a learned potential proposed more. The lowest form of that sort was taken, which needn't be the lowest in the cell. Where hops were searched, it then settled, step by step, into any lower minimum that it reaches with its charge kept, either over less than 0.2 eV or, if that minimum is no hop away, by a way no higher than its lowest hop. The film wasn't annealed about it. No atom comes or goes, and charge 0 is the perfect film. At +2 two O are bonded, as a peroxide. The first starts lay within about 3.5 Å of the chosen O, and were followed wherever they relaxed to. At +1 one hole is trapped, within 4.2 Å of the chosen O, and may lie on other atoms. A single hole counts as trapped if two atoms have at least 0.45 of its spin in r²SCAN, by Hirshfeld's moments. r²SCAN tends to spread a hole, and to distort the film too little about it. It may find none where a hybrid would, and the hybrids' single points may bind one too weakly. That, or a missed form, would make the correlation energy U too low. So a hole was also relaxed in HSE06 directly, with the metals pushed back from one O near the defect, and the spin set there. It began from r²SCAN's lowest minimum, or from the form with no hole, and r²SCAN's starts may include its result. In \"HSE06, relaxed\", levels and comparisons between sites take the lower of the two forms, unless that hole went over 4.2 Å away. Where it's over 0.1 eV the lower, those comparisons leave out the other methods' values that involve this charge, as a film's means always do. They leave out those values in every method where HSE06's hole didn't stay at the defect, and r²SCAN's lies over 0.2 eV above one that spread or went elsewhere. A formation energy has the Fermi level at the same method's conduction edge and has Kumagai and Oba's correction for a charge's images. A level (q/q′) is the Fermi level at which those charges' lowest forms tie. Unless they say otherwise, levels are counted from the same method's conduction edge in the perfect cell, with its atoms at rest, so a positive one is in the band. The valence edge is that cell's highest filled level, and a level under it means that the holes would rather be in the band. Two charges' forms may lie at different places, and what is calculated from both then includes the energy of that move. The edges are from a 2×2×2 mesh through Γ. Electrons that spread over more than a quarter of the atoms are the band's, and give no value. Atoms' charges and spins, lengths and harmonic wavenumbers are r²SCAN's, the last with all but the defect's own atoms held. A free energy adds the ideal gases, those atoms' modes and an O₂'s spin states, less the chosen O's three modes for each O of the film that those atoms include or replace, and no other change in the film's vibrations or edges. To see whether the glass itself had relaxed, each of r²SCAN's forms was undone and relaxed, which can miss a gain. A form one hop away wasn't, and may include one. It's the end of a hop that was recorded, and others may end lower. In, Ga and Zn count as bonded to O, F or N within 2.65, 2.35 and 2.5 Å, and to Cl within 0.35 more. Two anions are bonded within 2.1 Å, or 2.3 with Cl. A metal's count of O leaves out an added O₂. Its bond to O is broken or made if it passes that length by 0.15 Å on both sides. Coordinates are in Å from the middle of the defect's anions, or from the O that has most of a lone hole, as are a form's distances to the chosen site and to other forms. The film's change leaves out any atom that is added or taken out, with its bonds.", "film's_making": "The film is modelled by 8 cubic, periodic and stoichiometric cells of 168 atoms, with no surface and no hydrogen of their own. A learned potential cooled each from a melt, at 30 K/ps from 1,900 to 700 K, at no pressure. Most compositions were cooled more slowly, but those like this one then tend to crystallise. r²SCAN relaxed the cells to zero pressure, though a cube keeps a shear stress of about 1 GPa, and aged them: it put a vacancy (neutral, and +2) or a proton at each O, or a hydride beside each metal atom, relaxed, undid that and relaxed again, and kept any form that was over 0.04 eV lower with no O–O or metal–metal bond. A wider search can still find lower ones. A sputtered or ALD film isn't made so, and its structure may differ.", "known_errors": "At 30 sites of ten such defects in three compositions, r²SCAN's search was repeated with up to twice the starts and other random shakes. Of their 55 forms, 51 kept their energy within 0.05 eV. The other four differed by 0.3 to 0.5 eV (20 to 35% of r²SCAN's mean gap), two each way, so a search can miss a lower form. In cells four times as large, relaxed again in r²SCAN at the lower cutoff and with no new search, 55 formation energies moved by 0.13 eV, and 39 levels by 0.12 (root mean squares; both about 9% of that gap). Those of charged added O, of two holes and of two trapped electrons moved by up to 0.5. One lone hole spread further there. At the same structures, 16 r²SCAN levels differed in VASP by 0.04 eV, and 47 formation energies by 0.08 (root mean squares; 3 and 6% of that gap). From each method's conduction edge, 27 two-electron levels of added O, and of N, F or Cl in an O's place, lay on average 0.60 eV higher in r²SCAN than in the RPA with G₀W₀'s edge, and 0.42 higher in HSE06 (20 and 14% of G₀W₀'s gap). DD-PBE0's and HISS's differed from the RPA's by 2 and 4% of it (root mean squares).", "lab_check": "No energy or level of this defect in an amorphous film was compared with a measurement, so those and their trends with composition are unchecked. We found no sound measured energy of a peroxide of In, Ga or Zn. In crystals, the enthalpies of making Li₂O₂, SrO₂ and BaO₂ from their metals' oxides and O₂ were compared with measured ones, at 298 K and with r²SCAN's harmonic modes. HSE06's were too high by 0.29 eV for each added O (a root mean square; 49% of their size), which misses our bar of 0.2 eV, DD-PBE0's by 49%, HISS's by 41% and r²SCAN's by 27%. HSE06's changes between metals were off by 17% of the measured changes, within our bar of 50%. In crystalline β-Ga₂O₃ a spin resonance is put down to a hole that traps itself on one O, though that is disputed. r²SCAN's search found none there, which is a miss. HSE06's direct relaxation was added after that, and so doesn't count, but traps one, with its level 0.14 eV (3% of the gap) over the valence edge. HSE06's gap of amorphous InGaZnO₄ is 21% under measured ones, and DD-PBE0's and HISS's are 8 to 9% over.", "cell": {"atoms": "In48 Zn24 O96", "side_Å": 13.05, "film's_density_g/cm³": 6.48}, "site": "cell 1, site 83, an O that was chosen for having the largest share of its cell's highest filled level in r²SCAN", "that_O_in_the_perfect_film": {"its_metals_(and_how_many_O_each_has)": "Zn at 1.90 Å (4 O), Zn at 1.91 Å (4 O), Zn at 1.98 Å (5 O), Zn at 2.11 Å (5 O)", "Bader_charge_e": -1.27, "electron's_potential_energy_over_the_mean_at_O_eV": -0.04, "atoms_within_3.5_Å_of_it_xyz": "O 0.00 0.00 0.00; Zn 1.58 -0.88 -0.60; Zn -1.71 -0.72 -0.48; Zn 0.39 1.92 0.25; Zn -0.17 -0.49 2.05; O 0.41 1.46 2.30; O -1.92 -1.45 1.40; O 0.41 2.50 -1.69; O 0.88 -2.58 -1.70; O 1.21 -1.77 2.46; O -1.30 0.23 -2.99; O 2.37 -0.09 -2.26"}, "cell's_gap_eV": {"r²SCAN": 0.94, "HSE06": 1.98, "DD-PBE0": 2.62, "HISS": 2.84, "HSE06, relaxed": 2.05}, "calculated_static_permittivity_in_the_correction": 14.2, "charges": [{"charge": "+2", "starting_structures": "45, of which 3 shared their charge with a band, or had no bond to hold it", "it_is": "a peroxide ion", "bonds": ["O–O at 1.487 Å"], "its_anions": [{"atom": "O", "its_metals_(and_how_many_O_each_has)": "Zn at 1.92 Å (4 O), Zn at 2.01 Å (5 O), Zn at 2.43 Å (5 O)", "Bader_charge_e": -0.72}, {"atom": "O", "its_metals_(and_how_many_O_each_has)": "Zn at 2.01 Å (4 O), In at 2.18 Å (6 O)", "Bader_charge_e": -0.67}], "from_the_chosen_site_Å": 0.82, "film's_change": {"furthest_move": "O by 1.81 Å", "move_over_0.5_Å": "2 O and 3 Zn", "bonds_broken": "1 In–O and 5 Zn–O", "bonds_made": "3 Zn–O"}, "atoms_within_3.5_Å_xyz": "O -0.58 0.16 0.43; O 0.58 -0.16 -0.43; Zn 0.05 2.00 0.98; Zn 1.21 -1.80 0.55; Zn -2.21 -0.82 0.19; In 0.17 -1.03 -2.39; O 0.08 2.51 -0.97; Zn -0.54 -0.53 2.76; O -1.71 0.22 -2.38; O 0.52 -2.82 -0.95; O 0.07 1.34 2.94; O 0.85 -1.85 2.52; Zn -0.58 1.77 -2.69; O 3.04 -1.11 0.79; O -2.24 -1.45 2.08", "its_own_atoms'_wavenumbers_cm⁻¹": [871, 507, 407, 362, 253, 195], "formation_energy_eV": {"r²SCAN": 2.28, "HSE06": 2.54, "DD-PBE0": 3.12, "HISS": 3.43, "HSE06, relaxed": 2.65}, "of_which_the_images'_correction_in_r²SCAN_eV": 0.37}, {"charge": "+1", "starting_structures": "12, of which 12 spread the hole over many atoms", "no_form_in_r²SCAN": "r²SCAN found none here.", "the_hole_as_it_relaxed_in_HSE06_directly,_with_that_method's_lengths_and_spins": {"atoms_with_at_least_0.1_of_the_hole's_spin": [{"atom": "O", "its_metals_(and_how_many_O_each_has)": "Zn at 1.95 Å (4 O), Zn at 1.97 Å (5 O), Zn at 2.04 Å (5 O), Zn at 2.11 Å (5 O)", "spin": 0.34}, {"atom": "O", "its_metals_(and_how_many_O_each_has)": "Zn at 2.03 Å (5 O), Zn at 2.10 Å (5 O), In at 2.14 Å (6 O), In at 2.16 Å (5 O)", "spin": 0.17, "from_the_first_Å": 2.68}], "from_the_chosen_site_Å": 0.03, "from_the_other_charges'_forms_Å": {"+2": 0.8}, "film's_change": {"furthest_move": "O by 0.24 Å", "bonds_broken": "1 In–O"}, "formation_energy_eV": {"HSE06, relaxed": 1.99}, "notes": ["This is from a second start. From the first, which isn't counted, the hole went to an O 6.0 Å away, where it lies 0.26 eV lower."]}}], "levels_from_the_conduction_edge_eV": {"(+2/0)": {"r²SCAN": -1.14, "HSE06": -1.27, "DD-PBE0": -1.56, "HISS": -1.71, "HSE06, relaxed": -1.32}, "(+2/+1)": {"HSE06, relaxed": -0.66}, "(+1/0)": {"HSE06, relaxed": -1.99}}, "those_levels_over_the_valence_edge_eV": {"(+2/0)": {"r²SCAN": -0.19, "HSE06": 0.7, "DD-PBE0": 1.06, "HISS": 1.12, "HSE06, relaxed": 0.73}, "(+2/+1)": {"HSE06, relaxed": 1.39}, "(+1/0)": {"HSE06, relaxed": 0.06}}, "correlation_energy_U,_the_second_electron's_level_less_the_first's_eV": {"HSE06, relaxed": -1.33}, "notes": ["In r²SCAN the level (+2/0) is under the valence edge, so that charge's holes would rather be in the band."], "note_on_the_runs": "A run of rough relaxations has up to four, with the time of all and the steps of the longest.", "run_times": ["rough r²SCAN relaxations of a search, in our DFT code, 32 runs (168 atoms): 58 to 1,797 s each on 4 vCPUs (AMD EPYC, Intel Xeon).", "relaxations with a learned potential, and not DFT (168 atoms): 6 s on one shared H100.", "r²SCAN relaxation and single point, in our DFT code, 2 runs (168 atoms): 217 to 646 s each on 8 vCPUs (AMD EPYC, Intel Xeon).", "single points in HSE06, DD-PBE0, HISS, with the search for lower states, in our DFT code (168 atoms): 46 s on one H100.", "HSE06 relaxation and single point, in our DFT code, 2 runs (168 atoms): 23 to 68 s each on one H100.", "r²SCAN force constants by finite differences, in our DFT code, 2 runs (168 atoms): 250 to 797 s each on 8 vCPUs (AMD EPYC, Intel Xeon).", "HSE06 relaxation and single point, in our DFT code (168 atoms): 3,863 s on 16 vCPUs (AMD EPYC).", "single points in HSE06, DD-PBE0, HISS, with the search for lower states, in our DFT code (168 atoms): 57 s on one H200.", "HSE06 relaxation and single point, in our DFT code (168 atoms): 25 s on one H200.", "single points in r²SCAN, HSE06, DD-PBE0, HISS, with the search for lower states, in our DFT code (168 atoms): 126 s on one H200.", "single points in HSE06, with the search for lower states, in our DFT code (168 atoms): 40 s on one H200."]}